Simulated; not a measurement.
{"material": "amorphous Sb₄₅Te₅₅", "nominal_atomic_percent": {"Sb": 45.0, "Te": 55.0}, "how_its_cells_were_made": "A learned potential (a NEP) cooled 6 melts of about 100 atoms (starting temperature 1200 K) at 0.7 to 6.3 K/ps, under 0.3 GPa, and another, PET-MAD, annealed them. VASP, in r²SCAN+rVV10 without spin, then relaxed each glass's atoms and volume at 0 K. The melts were cooled under a load, which was chosen to bring six trial glasses near their measured densities. So fast a quench leaves more disorder than a real glass has, and the composition may really crystallise or unmix.", "cell": "Number 4 of 6. One cell's values scatter about the glass's.", "atoms_in_the_cell": {"Sb": 46, "Te": 56}, "structure": {"method": "A learned potential's quench, last relaxed in r²SCAN+rVV10 by our DFT code.", "cubic_cell_side_angstrom": 15.361, "positions_angstrom": {"Sb": [[14.86, 2.45, 10.47], [14.35, 6.6, 12.19], [8.28, 13.0, 1.67], [7.42, 12.54, 12.85], [10.99, 12.8, 6.15], [14.11, 10.57, 1.6], [6.35, 5.66, 1.16], [13.83, 10.66, 4.46], [6.07, 4.69, 5.82], [4.17, 5.91, 9.51], [10.11, 6.01, 3.77], [12.46, 3.84, 6.65], [10.56, 7.1, 10.66], [6.57, 9.93, 14.8], [8.22, 8.78, 3.38], [0.57, 10.8, 7.91], [6.51, 12.81, 7.53], [4.13, 12.79, 5.86], [2.45, 4.66, 1.35], [10.01, 0.42, 14.54], [14.7, 14.69, 12.73], [7.18, 4.12, 10.62], [12.74, 12.76, 9.92], [2.51, 7.32, 7.44], [10.97, 2.68, 11.21], [7.88, 9.42, 6.22], [5.14, 10.17, 9.9], [13.66, 6.39, 5.79], [2.95, 3.24, 12.72], [10.2, 5.95, 7.85], [12.45, 4.66, 0.09], [6.67, 1.67, 12.18], [0.97, 3.23, 8.12], [10.93, 9.38, 0.66], [11.27, 3.36, 4.07], [0.11, 13.01, 4.48], [12.84, 13.22, 1.19], [3.86, 1.27, 0.02], [7.65, 1.93, 2.55], [13.63, 10.45, 12.91], [0.75, 5.25, 3.65], [2.92, 9.14, 2.25], [3.74, 0.98, 11.03], [2.51, 10.63, 13.15], [3.77, 14.56, 2.06], [9.39, 0.14, 8.53]], "Te": [[1.83, 5.04, 10.85], [0.52, 7.62, 2.03], [3.0, 12.15, 8.39], [0.42, 12.24, 11.65], [4.1, 8.42, 15.02], [15.27, 6.22, 8.16], [1.41, 0.45, 9.46], [11.63, 8.17, 6.64], [2.22, 0.87, 3.78], [2.9, 14.84, 13.34], [15.21, 14.34, 0.09], [9.28, 5.17, 12.38], [5.95, 7.06, 3.57], [6.5, 8.45, 11.88], [10.75, 0.18, 6.0], [12.09, 7.74, 13.41], [9.03, 4.63, 1.52], [7.45, 6.59, 7.54], [12.09, 13.47, 12.62], [6.71, 0.22, 7.58], [4.72, 12.44, 11.57], [10.06, 0.41, 2.06], [15.0, 4.72, 14.18], [12.18, 7.15, 2.26], [4.82, 3.42, 8.32], [4.8, 3.53, 2.53], [1.27, 2.11, 0.85], [8.48, 7.92, 15.24], [1.48, 11.46, 1.35], [6.2, 14.81, 3.44], [8.22, 12.28, 5.3], [13.64, 3.49, 2.4], [3.08, 5.59, 5.33], [3.44, 0.19, 6.22], [5.11, 9.5, 6.18], [14.59, 13.24, 7.18], [6.32, 13.87, 15.07], [8.05, 2.46, 14.49], [5.31, 4.64, 13.1], [14.81, 2.41, 5.86], [12.76, 4.72, 10.37], [10.11, 12.39, 8.87], [9.7, 11.91, 14.74], [8.9, 9.45, 10.97], [12.87, 9.89, 10.23], [0.4, 8.75, 13.83], [6.4, 10.75, 2.31], [12.7, 0.93, 9.52], [10.66, 10.94, 2.99], [8.34, 2.93, 5.2], [8.52, 14.93, 11.55], [9.28, 3.05, 8.77], [2.75, 8.99, 10.86], [0.99, 9.61, 5.34], [12.34, 1.97, 14.04], [13.34, 14.62, 3.57]]}}, "density": {"method": "The volume that VASP's r²SCAN+rVV10 gave after the learned potential's quench.", "known_error": "It was about 4% under the measured density in 32 chalcogenide glasses and films.", "g_per_cm3": 5.84}, "thermal_conductivity": {"method": "Calculated by the harmonic theory of Allen and Feldman, in r²SCAN+rVV10 without spin, by our plane-wave PAW DFT code. That relaxed the cell's atoms again at its volume, to 0.003 eV/Å, and found its force constants by perturbation theory, at 300 eV and Γ. They were interpolated to 4×4×4 wavevectors. The long-ranged forces of the Born charges are left out in this cell, and the levels there are smeared by 0.05 eV. A mode's diffusivity sums its couplings to the others by the heat flux, and we gave that sum's delta function a Gaussian's standard deviation of 0.25 meV, which is four spacings of the lower half of the modes. The modes have Bose–Einstein statistics, and the structure is frozen at every temperature. Anharmonicity, the long free paths of sound waves, any electrons' heat and a film's interfaces are left out.", "known_error": "It usually reads low, and it failed its check on changes. For about 35 chalcogenide glasses and films at room temperature, it gave a median of about 0.75 of the measured value, and 0.6 to 1.15 for eight in ten. Most bulk selenides read about 0.7, as did Ge₂Sb₂Te₅, the best-measured film, while one laboratory's films and two Te-rich glasses mostly read high. It followed the changes among bulk Ge–Ga–Se glasses, but among like tellurides it did worse than assuming none. Other temperatures are unchecked, and many such glasses soften or crystallise below 600 K.", "cautions": ["Some of these results are doubtful; see the notes after them."], "at_300_k_w_per_m_k": 0.154, "along_x_y_and_z_at_300_k_w_per_m_k": [0.183, 0.134, 0.144], "by_temperature_w_per_m_k": {"100 K": 0.144, "150 K": 0.15, "200 K": 0.152, "250 K": 0.153, "300 K": 0.154, "400 K": 0.154, "500 K": 0.155, "600 K": 0.155}, "notes_on_the_results": {"cautions": ["In this cell, some interpolated modes away from Γ are imaginary, and are left out.", "Its response to a field was very uneven, or off by over 10% by the program's estimate, so it was run again without the field."]}}, "notes_on_the_results": {"remarks": ["4 of the 6 melts showed Bragg peaks at first, and ended amorphous only when cooled again, faster."]}, "run_times": ["r²SCAN+rVV10 relaxation, perturbation theory with a field and Allen–Feldman sums in our DFT code (102 atoms): 3,823 s on 16 vCPUs (AMD EPYC).", "r²SCAN+rVV10 relaxation, perturbation theory and Allen–Feldman sums in our DFT code (102 atoms): 3,684 s on 16 vCPUs (AMD EPYC)."]}